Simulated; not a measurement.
{"material": "amorphous SiO₂/largely crystalline HfO₂ with an oxide layer of 50% Ce and 50% Sr", "family": "dipole layers between amorphous silica and largely crystalline hafnia", "design": {"dopant": "Sr", "codopant": "Ce", "share": 50}, "added_cations_1e14_per_cm2": {"Ce": 3.63, "Sr": 3.63}, "method": "Learned potentials made this structure. NEP89 quenched the two films, and PET-MAD relaxed them, and then, with every mass set to 25 u, melted the middle of the stack at 5000 K, held it at 3200 K for 4.5 ps, cooled it to 1400 K in 9 ps and then to 100 K, and relaxed it. r²SCAN at 500 eV (PAW, Γ point, dipole correction) then relaxed it for up to 12 steps, towards 0.12 eV/Å. Atoms tagged 0 stayed where the potentials put them, and those tagged 2 moved as one body. The undoped stacks' and crystalline oxides' values were calculated beforehand in the DFT code, with the same PAW files. A threshold shift is the vacuum step of a blank, which is the same stack with a layer of HfO₂, less this stack's.", "check_against_measurements": "This method missed its check: for six elements, differences between mean shifts were 0.32 V off, where 0.25 was allowed and predicting no change gives 0.44. That supports a large change's direction, and not its size. The other quantities are unchecked. No measured shift was compared for Ce. Measured with Sr alone, in other stacks: the most negative of five caps of unknown dose (Kirsch et al., Applied Physics Letters, 2008), whose shifts were 0.25 to 0.6 V in size (Sivasubramani et al., VLSI Symposium 2007).", "limits": "There is no silicon channel, gate metal or fixed charge, and the layer was put at the interface by hand. The potentials have no explicit long-range electrostatics. PET-MAD's energies favour large dipoles more than r²SCAN's do, so it probably exaggerates differences between layers. The slab's free faces can set its gap. The melt's height is fixed by an assumed volume for each oxide, which the added thickness mostly repeats.", "note": "This is one small glass. Its step scatters from glass to glass by 0.6 to 1.2 V, depending on the layer, so only the mean of many is a prediction. A state's shares are as the DFT code divides it among the atoms, and another division would give other shares.", "zero_of_the_shifts": "The blank only adds HfO₂ to HfO₂, which should shift nothing, yet its vacuum step lies 0.26 ± 0.05 V from that of the stack with no layer, for an unknown cause. So the zero of these shifts is unsure by about that much, and those from the blank were mostly more negative than the measured ones.", "threshold_shift_of_all_cells_V": {"mean": -0.709, "standard_error": 0.071, "cells": 123, "mean_from_the_stack_with_no_layer": -0.44}, "r2SCAN": {"vacuum_step_hafnia_less_silica_eV": -0.919, "slab_gap_eV": 1.176, "highest_filled_state_shares": {"Si": 0.0, "O": 0.93, "Hf": 0.06, "Ce": 0.0, "Sr": 0.01}, "lowest_empty_state_shares": {"Si": 0.0, "O": 0.05, "Hf": 0.0, "Ce": 0.95, "Sr": 0.0}, "threshold_shift_V": -0.561, "largest_force_left_eV_per_angstrom": 0.084, "dopants": {"Ce": {"effective_coordination_number": 5.24, "oxygen_bond_angstrom": 2.233, "share_of_its_oxygens_on_Si": 0.48, "share_of_its_oxygens_on_Hf": 0.62}, "Sr": {"effective_coordination_number": 6.05, "oxygen_bond_angstrom": 2.565, "share_of_its_oxygens_on_Si": 0.57, "share_of_its_oxygens_on_Hf": 0.57}}, "Si_O_Si_bridges": 42, "oxygens_on_one_Si": 12, "O_O_bonds": 0}, "structure_from_the_learned_potentials": {"cell_angstrom": [10.5, 10.5, 29.0], "elements": "Si O Si O O O O O O Si O O Si O O O Si O O O Si O O O Si O O O O O Si O Si Si Si Si Si Si O O O O O Si Si O O O Si O O Si O Si Si O O Si O Si O O O O Si O O O O O Si O O Hf O O O O O O O O Hf Hf O Hf O O Hf O O O O O O O O O Hf Hf Hf Hf Hf Hf Hf O Hf O O O O O Hf Hf Hf Hf O O O Hf O O O Hf O O O Hf O O O O O Hf Hf O O O O Hf O Hf O O O Ce O Sr Sr Sr Ce O Ce O O Sr O O O O O O Ce O", "tags": "00101001100001000111111100000101000011100011011011010110011001000110111021122122111211212121211222121211122111121121221122221122221212211212122111111111111111111111", "positions_angstrom": [[4.132, 8.754, 5.788], [2.688, 8.373, 5.087], [9.632, 5.332, 14.452], [7.721, 10.191, 6.15], [7.526, 8.86, 12.094], [3.812, 10.216, 6.396], [1.936, 1.716, 5.907], [3.888, 2.856, 9.995], [3.586, 0.135, 10.297], [5.612, 3.394, 6.5], [0.353, 2.418, 7.997], [10.269, 0.332, 6.503], [8.254, 7.881, 8.324], [9.631, 2.921, 10.169], [8.756, 3.938, 7.759], [3.432, 5.638, 8.207], [9.342, 2.672, 8.59], [1.088, 4.242, 11.545], [4.254, 9.09, 12.231], [6.29, 2.82, 10.811], [4.167, 9.158, 10.619], [5.25, 5.061, 10.087], [1.022, 6.848, 12.471], [1.524, 6.189, 9.886], [0.407, 1.832, 6.458], [3.043, 1.366, 8.176], [9.001, 9.326, 8.307], [4.945, 4.82, 6.077], [0.233, 7.231, 5.408], [0.677, 9.949, 13.375], [9.237, 6.753, 5.847], [3.356, 7.999, 9.744], [8.638, 3.799, 6.132], [2.546, 6.866, 8.832], [3.883, 5.871, 6.652], [1.753, 7.31, 5.934], [1.684, 5.783, 11.473], [5.859, 2.978, 12.393], [1.574, 1.858, 10.402], [9.83, 2.774, 5.631], [2.514, 5.866, 5.756], [5.71, 3.415, 8.105], [2.165, 1.523, 13.966], [0.645, 1.045, 13.676], [7.04, 8.724, 5.93], [5.584, 4.58, 12.684], [8.31, 10.33, 14.18], [8.46, 1.379, 8.112], [5.314, 3.504, 9.664], [0.041, 1.876, 12.422], [4.424, 7.41, 6.676], [6.764, 8.056, 10.913], [5.634, 8.903, 5.126], [4.939, 5.618, 11.569], [0.466, 2.785, 11.144], [9.16, 6.843, 7.47], [8.917, 5.226, 5.419], [3.004, 1.528, 9.758], [7.858, 7.456, 9.837], [3.354, 1.25, 6.608], [6.888, 8.104, 7.452], [3.345, 5.799, 11.833], [7.098, 3.296, 5.835], [4.581, 2.198, 6.096], [8.854, 0.055, 7.262], [4.481, 0.667, 14.752], [4.444, 2.185, 12.641], [1.863, 7.658, 7.554], [5.912, 6.901, 11.722], [5.728, 9.005, 10.101], [3.742, 1.978, 14.113], [8.114, 7.74, 5.184], [9.174, 1.47, 23.859], [6.789, 0.915, 18.363], [0.777, 6.766, 17.963], [6.365, 1.467, 23.909], [9.175, 4.972, 23.857], [10.495, 1.888, 19.54], [1.435, 3.218, 22.098], [3.93, 8.468, 23.86], [2.585, 4.949, 20.256], [8.967, 3.358, 17.565], [4.704, 8.248, 16.589], [10.469, 10.217, 23.486], [7.506, 1.184, 16.377], [1.591, 3.301, 19.376], [3.925, 1.475, 23.855], [5.32, 8.024, 19.83], [7.802, 1.469, 22.386], [8.054, 8.129, 20.207], [3.966, 6.718, 21.9], [0.457, 5.587, 15.361], [9.181, 8.47, 23.86], [5.29, 1.128, 19.864], [5.284, 5.276, 19.633], [3.922, 4.972, 23.861], [6.364, 4.968, 23.911], [3.96, 3.225, 21.9], [4.749, 3.136, 19.784], [5.219, 6.719, 23.486], [9.249, 10.207, 16.183], [2.554, 4.97, 22.384], [8.658, 3.319, 19.54], [3.765, 6.624, 19.794], [6.846, 6.695, 19.193], [6.685, 3.219, 22.097], [10.472, 6.719, 23.482], [7.861, 5.049, 20.295], [2.825, 10.216, 18.545], [8.018, 1.349, 20.186], [0.486, 10.163, 17.116], [9.211, 3.218, 21.903], [1.712, 8.69, 17.853], [10.105, 5.076, 17.261], [7.802, 4.969, 22.386], [4.298, 9.855, 19.75], [9.214, 10.217, 21.902], [1.116, 4.969, 23.907], [6.059, 8.824, 15.058], [9.704, 0.088, 19.782], [1.115, 1.468, 23.913], [6.371, 8.47, 23.912], [6.688, 10.218, 22.094], [5.215, 3.219, 23.484], [5.458, 9.958, 17.905], [6.172, 7.02, 17.345], [6.69, 6.72, 22.099], [5.222, 10.217, 23.484], [1.438, 10.219, 22.098], [3.965, 10.216, 21.903], [3.397, 7.238, 17.925], [9.215, 6.72, 21.9], [10.375, 4.596, 19.497], [2.558, 8.47, 22.386], [2.551, 1.469, 22.387], [2.702, 1.862, 20.325], [9.543, 8.437, 15.389], [1.441, 6.721, 22.092], [8.879, 6.443, 13.548], [10.465, 3.218, 23.486], [6.599, 2.948, 18.766], [7.807, 8.469, 22.387], [1.122, 8.467, 23.909], [2.771, 8.366, 20.318], [8.516, 10.255, 18.189], [6.187, 10.289, 13.672], [4.251, 6.852, 15.224], [2.947, 5.056, 16.304], [2.676, 8.205, 13.797], [2.483, 1.267, 16.705], [10.012, 6.917, 19.824], [2.809, 9.047, 16.155], [8.369, 2.728, 15.169], [8.696, 6.341, 18.219], [10.262, 1.321, 15.067], [6.585, 6.38, 14.806], [1.173, 3.717, 17.421], [9.572, 3.861, 13.786], [8.529, 5.049, 15.697], [6.882, 2.33, 13.45], [0.297, 8.946, 19.532], [3.765, 3.181, 15.134], [9.484, 8.515, 13.293], [3.515, 3.228, 18.305]]}, "structure_after_r2SCAN": {"cell_angstrom": [10.5, 10.5, 29.0], "elements": "Si O Si O O O O O O Si O O Si O O O Si O O O Si O O O Si O O O O O Si O Si Si Si Si Si Si O O O O O Si Si O O O Si O O Si O Si Si O O Si O Si O O O O Si O O O O O Si O O Hf O O O O O O O O Hf Hf O Hf O O Hf O O O O O O O O O Hf Hf Hf Hf Hf Hf Hf O Hf O O O O O Hf Hf Hf Hf O O O Hf O O O Hf O O O Hf O O O O O Hf Hf O O O O Hf O Hf O O O Ce O Sr Sr Sr Ce O Ce O O Sr O O O O O O Ce O", "tags": "00101001100001000111111100000101000011100011011011010110011001000110111021122122111211212121211222121211122111121121221122221122221212211212122111111111111111111111", "positions_angstrom": [[4.132, 8.754, 5.788], [2.688, 8.373, 5.087], [9.548, 5.071, 14.197], [7.721, 10.191, 6.15], [7.494, 8.718, 12.024], [3.812, 10.216, 6.396], [1.936, 1.716, 5.907], [3.864, 2.847, 9.995], [3.635, 0.109, 10.252], [5.612, 3.394, 6.5], [0.353, 2.418, 7.997], [10.269, 0.332, 6.503], [8.254, 7.881, 8.324], [9.611, 2.885, 10.169], [8.756, 3.938, 7.759], [3.432, 5.638, 8.207], [9.342, 2.672, 8.59], [1.081, 4.132, 11.531], [4.297, 9.049, 12.183], [6.291, 2.741, 10.742], [4.179, 9.127, 10.582], [5.227, 5.018, 10.07], [0.936, 6.751, 12.358], [1.513, 6.124, 9.836], [0.407, 1.832, 6.458], [3.043, 1.366, 8.176], [9.001, 9.326, 8.307], [4.945, 4.82, 6.077], [0.233, 7.231, 5.408], [0.668, 9.722, 13.202], [9.237, 6.753, 5.847], [3.305, 7.987, 9.765], [8.638, 3.799, 6.132], [2.546, 6.866, 8.832], [3.883, 5.871, 6.652], [1.753, 7.31, 5.934], [1.645, 5.672, 11.404], [5.82, 2.819, 12.314], [1.566, 1.783, 10.369], [9.83, 2.774, 5.631], [2.514, 5.866, 5.756], [5.71, 3.415, 8.105], [2.156, 1.278, 13.792], [0.628, 0.808, 13.533], [7.04, 8.724, 5.93], [5.505, 4.416, 12.636], [8.385, 10.102, 13.983], [8.46, 1.379, 8.112], [5.299, 3.466, 9.646], [0.012, 1.67, 12.316], [4.424, 7.41, 6.676], [6.716, 7.921, 10.867], [5.634, 8.903, 5.126], [4.885, 5.51, 11.56], [0.442, 2.681, 11.121], [9.16, 6.843, 7.47], [8.917, 5.226, 5.419], [3.01, 1.5, 9.754], [7.845, 7.368, 9.805], [3.354, 1.25, 6.608], [6.888, 8.104, 7.452], [3.292, 5.719, 11.81], [7.098, 3.296, 5.835], [4.581, 2.198, 6.096], [8.854, 0.055, 7.262], [4.443, 0.43, 14.631], [4.436, 1.966, 12.498], [1.863, 7.658, 7.554], [5.867, 6.791, 11.721], [5.713, 8.885, 10.036], [3.724, 1.732, 13.959], [8.114, 7.74, 5.184], [9.039, 1.102, 23.559], [6.685, 0.576, 18.083], [0.695, 6.429, 17.716], [6.23, 1.1, 23.609], [9.04, 4.605, 23.557], [10.368, 1.551, 19.242], [1.3, 2.851, 21.798], [3.795, 8.101, 23.56], [2.439, 4.611, 19.96], [8.874, 3.021, 17.25], [4.641, 7.939, 16.378], [10.334, 9.849, 23.186], [7.402, 0.842, 16.092], [1.477, 2.961, 19.09], [3.79, 1.107, 23.555], [5.206, 7.649, 19.544], [7.667, 1.102, 22.086], [7.938, 7.764, 19.918], [3.831, 6.35, 21.6], [0.389, 5.304, 15.081], [9.046, 8.103, 23.56], [5.199, 0.784, 19.597], [5.167, 4.901, 19.361], [3.787, 4.605, 23.561], [6.229, 4.6, 23.61], [3.825, 2.858, 21.6], [4.642, 2.777, 19.505], [5.084, 6.351, 23.186], [9.206, 9.897, 15.971], [2.419, 4.602, 22.084], [8.556, 2.963, 19.25], [3.653, 6.246, 19.504], [6.739, 6.315, 18.929], [6.55, 2.852, 21.796], [10.337, 6.351, 23.182], [7.739, 4.673, 19.998], [2.753, 9.896, 18.338], [7.908, 0.993, 19.886], [0.411, 9.841, 16.952], [9.076, 2.85, 21.602], [1.647, 8.359, 17.685], [10.047, 4.785, 16.998], [7.667, 4.602, 22.086], [4.229, 9.501, 19.505], [9.079, 9.85, 21.602], [0.98, 4.602, 23.607], [6.08, 8.589, 14.936], [9.601, -0.257, 19.493], [0.98, 1.1, 23.613], [6.236, 8.103, 23.612], [6.553, 9.85, 21.794], [5.079, 2.852, 23.184], [5.362, 9.605, 17.654], [6.065, 6.623, 17.08], [6.555, 6.353, 21.799], [5.087, 9.85, 23.184], [1.303, 9.852, 21.798], [3.83, 9.848, 21.603], [3.301, 6.87, 17.63], [9.08, 6.353, 21.6], [10.254, 4.236, 19.2], [2.422, 8.103, 22.086], [2.416, 1.102, 22.087], [2.578, 1.514, 20.023], [9.503, 8.125, 15.175], [1.306, 6.353, 21.792], [8.808, 6.193, 13.293], [10.33, 2.85, 23.186], [6.496, 2.597, 18.451], [7.672, 8.102, 22.087], [0.987, 8.1, 23.609], [2.635, 7.983, 19.99], [8.4, 9.9, 17.913], [6.214, 10.113, 13.611], [4.211, 6.627, 14.928], [2.866, 4.805, 16.032], [2.665, 8.055, 13.627], [2.419, 0.944, 16.511], [9.9, 6.567, 19.564], [2.745, 8.765, 15.97], [8.383, 2.455, 15.023], [8.594, 5.991, 17.951], [10.286, 1.062, 14.94], [6.551, 6.139, 14.595], [1.085, 3.409, 17.132], [9.445, 3.606, 13.529], [8.472, 4.791, 15.455], [6.836, 2.14, 13.352], [0.182, 8.596, 19.3], [3.763, 2.956, 14.942], [9.505, 8.251, 13.074], [3.415, 2.878, 18.028]]}, "run_times": ["melt and quench of 2 cells with the learned potential PET-MAD, 64 runs (164 atoms): 2,319 to 6,924 s each on 4 vCPUs (AMD EPYC, Intel Xeon).", "r²SCAN relaxation, 128 runs (164 atoms): 512 to 8,379 s each on 16 vCPUs (AMD EPYC, Intel Xeon).", "HSE06 single point, 4 runs (164 atoms): 915 to 1,430 s each on 16 vCPUs (Intel Xeon)."]}